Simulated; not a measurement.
{"formula": "Na3BaSr2BiSb2", "space_group": "Amm2", "property": "refractive index and optical absorption", "method": {"name": "r²SCAN with spin–orbit coupling, by independent particles, with the shift that would give HSE06's gap without the coupling, and without excitons, local fields or phonons", "program": "dft", "known_error": "In our tests it missed 15 measured gaps of compounds of Tl, Pb or Bi by 0.4 eV on average, mostly too low, and eight refractive indices were 4% too high."}, "notes": ["Each transition is smeared by 0.1 eV, which limits how well an onset is placed.", "The remaining notes are on the crystal's structure and ground state.", "Without spin–orbit coupling, the gap in r²SCAN+rVV10 of a compound of Pb, Bi or Po can be far wider than the real one, as it is in PbTe and Bi₂Te₃.", "With spin–orbit coupling a gap in r²SCAN+rVV10 is usually too narrow, so it needn't be nearer the real one than the gap without."], "caution": "Some of these results are doubtful; see the notes after them.", "structure": {"cell": {"a": 4.939, "b": 14.58, "c": 8.256}, "sites": [["Na", "2a", 0, 0, 0], ["Na", "4d", 0, 0.122, 0.3647], ["Ba", "2b", 0.5, 0, 0.6703], ["Sr", "4e", 0.5, 0.2102, 0.0359], ["Bi", "2b", 0.5, 0, 0.2371], ["Sb", "4d", 0, 0.1712, 0.7468]], "relaxed_in": "r²SCAN+rVV10", "starting_structure": "a calculated one from the Open Quantum Materials Database"}, "values": {"refractive_index_at_long_wavelengths": 3.0, "electronic_permittivity": 9.02, "refractive_index_at_589_nm": 3.88, "refractive_index_at_589_nm_by_polarisation": {"along a": 3.41, "along b": 4.03, "along c": 4.17}, "birefringence_at_long_wavelengths": 0.028, "birefringence_at_589_nm": 0.758, "abbe_number": null, "onset_of_direct_absorption_at_1_per_μm_eV": 1.33, "onset_above_band_gap_eV": 0.27, "onset_of_direct_absorption_at_10_per_μm_eV": 1.92, "direct_absorption_at_589_nm_per_μm": 17, "efficiency_of_an_ideal_solar_cell_0.5_μm_thick_by_direct_absorption_percent": 25.1}, "ground_state": {"method": "r²SCAN+rVV10", "program": "dft", "energy_above_hull_meV_per_atom": 3, "magnetic_order": "none"}, "notes_on_the_results": {"notes": ["Every transition is moved up by 0.06 eV, which without the coupling would make the least direct gap 1.35 eV, as in HSE06. The coupling narrows r²SCAN's least direct gap by 0.29 eV, to 0.99 eV, which the shift makes 1.06 eV. It narrows r²SCAN's band gap by 0.29 eV, and the same change turns the 1.35 eV in HSE06 into 1.06 eV.", "The polarisations' onsets lie close together: their spread, from where one reaches 1 per μm to where all do, is 0.06 eV.", "Up to 8 eV, the mean ε₂, smoothed by 0.1 eV, has a peak of 14 at 3.0 eV.", "Light of 589 nm lies above the direct gap, so the index there is the real part of a complex one, which we haven't tested and which can change fast with the wavelength. The mean index rises by 0.1008 from 656 to 486 nm, for an Abbe number of 28.6, which doesn't count, since the crystal absorbs at or near those wavelengths.", "Sunlight (AM1.5G) offers 45.3 mA/cm² above the band gap of 1.06 eV, of which a film 500 nm thick on a mirror, with no reflection at its front, absorbs 35.9. With only the radiative loss of a perfect absorber with that gap, a film's efficiency would be 25.1%.", "Without the coupling, by the same functional and shift, absorption would reach 1 per μm at 1.58 eV, which is 0.23 eV above its band gap of 1.35 eV; the spread between polarisations would be 0.23 eV; at 589 nm the absorption would be 11 per μm and the index 3.86; a film's efficiency would be 27.4%."]}, "run_times": {"this_property": ["r²SCAN single point, 2 runs (9 atoms): 9 s (32 k-points) and 20 s (144 k-points) on 4 vCPUs (AMD EPYC).", "r²SCAN single point with band energies, 2 runs (9 atoms, 32 k-points): 9 s (bands at 4 k-points) and 28 s (bands at 64 k-points) on 4 vCPUs (AMD EPYC).", "HSE06 single point with band energies (9 atoms, 48 k-points, bands at 2 k-points): 21 s on 16 vCPUs (AMD EPYC).", "r²SCAN+SOC single point with band energies (9 atoms, 32 k-points, with a search for the band edges over many further k-points): 14 s on 16 vCPUs (AMD EPYC).", "r²SCAN+SOC single point with independent-particle optics (9 atoms, 96 k-points, 2,592-point k-mesh for the optics, 236 bands): 9.4 min on 16 vCPUs (AMD EPYC).", "r²SCAN single point with independent-particle optics (9 atoms, 96 k-points, 2,592-point k-mesh for the optics, 118 bands): 90 s on 16 vCPUs (Intel Xeon).", "r²SCAN single point with independent-particle optics (9 atoms, 60 k-points, 118 bands, k·p interpolation between the k-points): 66 s on 4 vCPUs (AMD EPYC).", "Together these used 3.2 vCPU-hours."]}}